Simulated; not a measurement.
{"formula": "Li3NpS4", "space_group": "P2/c", "property": "Bader charges", "method": {"name": "r²SCAN, with Bader's analysis of the density", "program": "our DFT code", "known_error": "In our tests on over 100 crystals, our DFT code's and VASP's mean charges of an element differed by 0.01 e in the median, and by about 0.3 e at most, in perchlorates, where our DFT code's match a calculation with all the electrons."}, "notes": ["Sites are numbered by element in the order of the structure's list, and are given only where an element's atoms differ by 0.05 e or more.", "A Bader charge is not an oxidation state: in a salt it's usually smaller, and in an alloy it also counts how the atoms share the space.", "Our own script averages the atoms' charges, and gives any maximum of the density on a bond between two like atoms of a non-metal or metalloid to those atoms.", "The values leave out spin–orbit coupling.", "The remaining notes are on the crystal's structure and ground state.", "A partly filled 5f shell has several states in r²SCAN, and a calculation can end in one that is up to 0.1 eV per atom above the lowest, with another gap and another ranking of the magnetic orders.", "The ground state's moments on neptunium are the spins alone, without the orbital moments that spin–orbit coupling brings. The real moments on neptunium, and their order, may be quite different, or they may vanish.", "r²SCAN puts the filled 5f levels of neptunium too high and the empty ones too low, so the real gap may be much wider than r²SCAN's.", "With spin–orbit coupling a gap in r²SCAN is usually too narrow, so it needn't be nearer the real one than the gap without.", "r²SCAN can choose the wrong magnetic order, or give one to a crystal that really has none."], "structure": {"cell": {"a": 6.459, "b": 7.55, "c": 6.606, "beta": 110.25}, "sites": [["Li", "2e", 0, 0.1047, 0.25], ["Li", "2e", 0, 0.641, 0.25], ["Li", "2f", 0.5, 0.8827, 0.25], ["Np", "2f", 0.5, 0.3581, 0.25], ["S", "4g", 0.2469, 0.1273, 0.0119], ["S", "4g", 0.2624, 0.3862, 0.5005]], "relaxed_in": "r²SCAN", "starting_structure": "a calculated one from the Alexandria database"}, "values": {"mean_charges_e": {"Li": 0.91, "Np": 2.01, "S": -1.18}, "charges_of_unlike_sites_e": {"S1": -1.24, "S2": -1.13}, "mean_basin_volumes_Å3": {"Li": 3.8, "Np": 17.7, "S": 30.5}}, "ground_state": {"method": "r²SCAN", "program": "our DFT code", "energy_above_hull_meV_per_atom": 42, "magnetic_order": "antiferromagnetic"}, "run_times": {"this_property": ["Our DFT code, r²SCAN single point with Bader charges (32 atoms, 72 k-points, spin-polarised): 53 s on 16 vCPUs (Intel Xeon)."]}}